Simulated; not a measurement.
{"material": "amorphous SiO₂/largely crystalline HfO₂ with an oxide layer of 75% Sr and 25% In", "family": "dipole layers between amorphous silica and largely crystalline hafnia", "design": {"dopant": "Sr", "codopant": "In", "share": 25}, "added_cations_1e14_per_cm2": {"In": 1.81, "Sr": 5.44}, "method": "Learned potentials made this structure. NEP89 quenched the two films, and PET-MAD relaxed them, and then, with every mass set to 25 u, melted the middle of the stack at 5000 K, held it at 3200 K for 4.5 ps, cooled it to 1400 K in 9 ps and then to 100 K, and relaxed it. r²SCAN at 500 eV (PAW, Γ point, dipole correction) then relaxed it for up to 12 steps, towards 0.12 eV/Å. Atoms tagged 0 stayed where the potentials put them, and those tagged 2 moved as one body. The undoped stacks' and crystalline oxides' values were calculated beforehand in the DFT code, with the same PAW files. A threshold shift is the vacuum step of a blank, which is the same stack with a layer of HfO₂, less this stack's.", "check_against_measurements": "This method missed its check: for six elements, differences between mean shifts were 0.32 V off, where 0.25 was allowed and predicting no change gives 0.44. That supports a large change's direction, and not its size. The other quantities are unchecked. No measured shift was compared for In. Measured with Sr alone, in other stacks: the most negative of five caps of unknown dose (Kirsch et al., Applied Physics Letters, 2008), whose shifts were 0.25 to 0.6 V in size (Sivasubramani et al., VLSI Symposium 2007).", "limits": "There is no silicon channel, gate metal or fixed charge, and the layer was put at the interface by hand. The potentials have no explicit long-range electrostatics. PET-MAD's energies favour large dipoles more than r²SCAN's do, so it probably exaggerates differences between layers. The slab's free faces can set its gap. The melt's height is fixed by an assumed volume for each oxide, which the added thickness mostly repeats.", "note": "This is one small glass. Its step scatters from glass to glass by 0.6 to 1.2 V, depending on the layer, so only the mean of many is a prediction. A state's shares are as the DFT code divides it among the atoms, and another division would give other shares.", "zero_of_the_shifts": "The blank only adds HfO₂ to HfO₂, which should shift nothing, yet its vacuum step lies 0.26 ± 0.05 V from that of the stack with no layer, for an unknown cause. So the zero of these shifts is unsure by about that much, and those from the blank were mostly more negative than the measured ones.", "threshold_shift_of_all_cells_V": {"mean": -1.067, "standard_error": 0.08, "cells": 127, "mean_from_the_stack_with_no_layer": -0.805}, "r2SCAN": {"vacuum_step_hafnia_less_silica_eV": 0.63, "slab_gap_eV": 3.444, "highest_filled_state_shares": {"O": 0.95, "Si": 0.0, "Hf": 0.05, "In": 0.0, "Sr": 0.0}, "lowest_empty_state_shares": {"O": 0.69, "Si": 0.24, "Hf": 0.01, "In": 0.03, "Sr": 0.03}, "threshold_shift_V": -2.491, "largest_force_left_eV_per_angstrom": 0.105, "dopants": {"In": {"effective_coordination_number": 5.7, "oxygen_bond_angstrom": 2.164, "share_of_its_oxygens_on_Si": 0.55, "share_of_its_oxygens_on_Hf": 0.45}, "Sr": {"effective_coordination_number": 5.5, "oxygen_bond_angstrom": 2.581, "share_of_its_oxygens_on_Si": 0.53, "share_of_its_oxygens_on_Hf": 0.53}}, "Si_O_Si_bridges": 43, "oxygens_on_one_Si": 10, "O_O_bonds": 0}, "structure_from_the_learned_potentials": {"cell_angstrom": [10.5, 10.5, 29.0], "elements": "O O O O Si O Si O O O O O Si O O Si Si Si O Si Si O O O Si O Si O O Si O O O Si O O O O O Si Si O O Si O O O O O Si Si O O O O O O Si Si O Si O O O Si Si O O Si O O Si O Hf Hf O O O O O O O O O O O O Hf O O Hf Hf O O O Hf Hf O O Hf O Hf Hf O Hf Hf Hf Hf O O Hf O Hf O O O O O O O O O O Hf O O O O Hf Hf Hf Hf O O O O Hf O Hf O O Hf O O In O Sr Sr O O Sr Sr O O O O In O Sr O Sr", "tags": "01001111001000010100011011110001001000001110110010001011111100011010110121211222221112211222122211121112112111222212111121112122211212222221211111111111111111111", "positions_angstrom": [[7.958, 3.794, 7.769], [6.277, 8.541, 10.09], [5.118, 6.359, 5.468], [9.864, 5.05, 6.218], [3.081, 9.287, 9.795], [0.477, 3.052, 9.679], [3.222, 4.032, 11.406], [7.352, 4.546, 12.15], [9.252, 0.925, 7.92], [0.346, 1.408, 5.787], [4.827, 3.744, 11.789], [6.62, 9.999, 7.782], [1.799, 3.466, 8.731], [5.679, 4.941, 7.557], [5.818, 0.955, 5.61], [0.284, 6.894, 12.113], [1.825, 1.175, 6.464], [6.77, 7.27, 10.914], [1.164, 7.209, 6.675], [4.845, 2.131, 6.16], [5.746, 4.946, 5.925], [6.554, 3.65, 9.825], [9.274, 2.518, 11.515], [1.703, 10.051, 6.47], [1.927, 0.292, 12.282], [4.456, 6.864, 13.059], [5.89, 7.52, 13.771], [5.798, 5.999, 10.659], [5.318, 7.782, 7.798], [0.31, 5.913, 7.249], [3.46, 8.271, 6.124], [1.189, 1.682, 11.881], [8.858, 8.914, 8.949], [5.643, 9.071, 8.732], [3.576, 8.065, 10.746], [2.117, 8.838, 8.549], [7.311, 4.863, 5.46], [4.976, 3.59, 5.408], [1.847, 2.175, 7.752], [2.095, 8.552, 6.95], [9.436, 7.57, 9.527], [10.019, 7.638, 13.346], [7.7, 0.444, 10.264], [9.296, 1.217, 6.29], [10.302, 5.364, 12.014], [2.984, 3.468, 9.834], [4.357, 10.012, 9.049], [9.771, 6.56, 8.275], [8.208, 6.794, 10.281], [6.4, 3.652, 8.241], [5.002, 7.804, 6.198], [8.697, 2.614, 5.714], [0.123, 7.6, 10.626], [8.28, 0.032, 5.741], [10.276, 0.429, 10.12], [9.409, 9.856, 14.68], [3.152, 5.596, 11.025], [8.875, 0.071, 9.293], [0.054, 1.879, 10.774], [1.853, 7.079, 12.587], [6.719, 10.214, 6.145], [3.318, 1.574, 5.887], [5.481, 2.404, 7.67], [0.781, 9.805, 12.852], [0.172, 8.976, 14.139], [8.514, 4.124, 6.272], [2.468, 10.317, 10.837], [6.064, 8.851, 5.52], [6.119, 4.485, 11.165], [6.909, 7.691, 12.448], [1.253, 4.799, 7.982], [3.325, 6.937, 11.883], [6.271, 2.492, 21.768], [6.224, 0.906, 18.155], [7.736, 2.49, 23.161], [7.819, 8.107, 16.572], [10.111, 6.621, 16.944], [1.018, 5.992, 21.771], [1.019, 9.497, 21.768], [1.021, 2.496, 21.778], [8.994, 9.506, 21.57], [3.782, 7.746, 23.527], [2.246, 9.296, 18.105], [7.394, 1.051, 16.272], [1.298, 8.441, 15.143], [6.588, 4.238, 23.59], [3.746, 9.507, 21.572], [8.554, 9.88, 16.643], [5.407, 4.567, 19.974], [3.781, 4.244, 23.538], [5.158, 7.741, 22.061], [7.741, 5.989, 23.16], [9.711, 1.823, 17.398], [1.344, 7.745, 23.58], [8.997, 2.493, 21.579], [5.152, 0.743, 22.06], [3.899, 6.001, 19.382], [2.323, 6.649, 18.416], [7.696, 2.518, 14.004], [10.402, 0.745, 22.063], [10.382, 2.628, 14.548], [3.882, 9.682, 19.315], [1.215, 0.625, 17.766], [6.594, 7.74, 23.586], [0.706, 7.794, 18.179], [8.659, 2.657, 15.767], [7.741, 9.494, 23.157], [9.333, 2.416, 19.339], [10.342, 9.602, 17.459], [7.368, 2.611, 18.91], [2.491, 5.992, 23.157], [6.268, 9.492, 21.771], [2.489, 2.494, 23.165], [9.028, 4.244, 23.534], [2.983, 4.172, 19.357], [1.337, 0.742, 23.589], [2.871, 3.986, 15.473], [1.583, 2.704, 17.961], [10.307, 7.764, 19.872], [0.066, 3.836, 19.923], [9.028, 0.742, 23.535], [9.272, 4.962, 14.988], [5.058, 2.586, 17.437], [6.34, 4.26, 18.256], [6.585, 0.743, 23.586], [5.58, 8.952, 14.338], [3.779, 0.745, 23.534], [1.34, 4.246, 23.592], [10.406, 7.745, 22.058], [1.962, 2.645, 19.944], [3.337, 3.543, 17.328], [10.405, 4.242, 22.066], [2.687, 0.895, 19.346], [8.995, 5.995, 21.574], [9.033, 7.746, 23.527], [3.748, 5.99, 21.574], [2.49, 9.497, 23.155], [3.746, 2.497, 21.579], [5.153, 4.239, 22.065], [0.141, 1.034, 19.864], [6.27, 5.988, 21.775], [8.185, 6.165, 16.294], [4.837, 7.813, 19.832], [2.434, 3.716, 12.732], [9.204, 3.895, 13.169], [7.734, 10.165, 18.513], [5.713, 4.066, 14.415], [9.03, 4.45, 10.04], [5.262, 0.599, 19.931], [4.59, 5.209, 17.562], [7.885, 0.436, 12.699], [3.562, 9.631, 15.478], [7.314, 4.064, 16.372], [4.878, 10.012, 17.612], [2.18, 1.043, 16.103], [6.514, 6.364, 14.743], [1.939, 2.37, 14.391], [2.956, 0.701, 13.44], [7.838, 7.933, 19.587], [7.526, 5.857, 18.2], [1.075, 5.89, 15.114]]}, "structure_after_r2SCAN": {"cell_angstrom": [10.5, 10.5, 29.0], "elements": "O O O O Si O Si O O O O O Si O O Si Si Si O Si Si O O O Si O Si O O Si O O O Si O O O O O Si Si O O Si O O O O O Si Si O O O O O O Si Si O Si O O O Si Si O O Si O O Si O Hf Hf O O O O O O O O O O O O Hf O O Hf Hf O O O Hf Hf O O Hf O Hf Hf O Hf Hf Hf Hf O O Hf O Hf O O O O O O O O O O Hf O O O O Hf Hf Hf Hf O O O O Hf O Hf O O Hf O O In O Sr Sr O O Sr Sr O O O O In O Sr O Sr", "tags": "01001111001000010100011011110001001000001110110010001011111100011010110121211222221112211222122211121112112111222212111121112122211212222221211111111111111111111", "positions_angstrom": [[7.958, 3.794, 7.769], [6.28, 8.572, 10.087], [5.118, 6.359, 5.468], [9.864, 5.05, 6.218], [3.047, 9.36, 9.794], [0.532, 3.042, 9.729], [3.221, 4.097, 11.304], [7.361, 4.751, 12.019], [9.252, 0.925, 7.92], [0.346, 1.408, 5.787], [4.813, 3.858, 11.756], [6.62, 9.999, 7.782], [1.799, 3.466, 8.731], [5.679, 4.941, 7.557], [5.818, 0.955, 5.61], [0.246, 6.911, 12.098], [1.825, 1.175, 6.464], [6.762, 7.275, 10.88], [1.164, 7.209, 6.675], [4.845, 2.131, 6.16], [5.746, 4.946, 5.925], [6.538, 3.659, 9.816], [9.171, 2.594, 11.416], [1.703, 10.051, 6.47], [1.929, 0.311, 12.263], [4.404, 6.9, 12.989], [5.789, 7.647, 13.672], [5.75, 6.057, 10.534], [5.318, 7.782, 7.798], [0.31, 5.913, 7.249], [3.46, 8.271, 6.124], [0.984, 1.621, 12.022], [8.858, 8.914, 8.949], [5.643, 9.071, 8.732], [3.482, 8.169, 10.795], [2.117, 8.838, 8.549], [7.311, 4.863, 5.46], [4.976, 3.59, 5.408], [1.847, 2.175, 7.752], [2.095, 8.552, 6.95], [9.44, 7.58, 9.527], [9.949, 7.661, 13.297], [7.657, 0.451, 10.24], [9.296, 1.217, 6.29], [10.26, 5.394, 11.944], [3.054, 3.513, 9.738], [4.357, 10.012, 9.049], [9.771, 6.56, 8.275], [8.204, 6.81, 10.254], [6.4, 3.652, 8.241], [5.002, 7.804, 6.198], [8.697, 2.614, 5.714], [0.132, 7.629, 10.61], [8.28, 0.032, 5.741], [10.244, 0.446, 10.121], [9.28, 9.944, 14.475], [3.115, 5.665, 10.931], [8.855, 0.073, 9.303], [-0.026, 1.89, 10.81], [1.804, 7.035, 12.604], [6.719, 10.214, 6.145], [3.318, 1.574, 5.887], [5.481, 2.404, 7.67], [0.939, 9.683, 12.855], [0.067, 9.019, 14.09], [8.514, 4.124, 6.272], [2.42, 10.474, 10.744], [6.064, 8.851, 5.52], [6.102, 4.574, 11.102], [6.877, 7.707, 12.406], [1.253, 4.799, 7.982], [3.248, 6.971, 11.853], [6.027, 2.824, 21.544], [6.018, 1.149, 17.946], [7.492, 2.821, 22.937], [7.57, 8.299, 16.391], [9.849, 6.819, 16.818], [0.774, 6.324, 21.547], [0.774, 9.828, 21.544], [0.777, 2.827, 21.554], [8.75, 9.837, 21.346], [3.538, 8.078, 23.303], [2.019, 9.553, 17.942], [7.202, 1.237, 16.054], [1.076, 8.475, 15.218], [6.344, 4.569, 23.366], [3.501, 9.838, 21.348], [8.319, 10.06, 16.445], [5.131, 4.884, 19.769], [3.536, 4.576, 23.314], [4.914, 8.072, 21.837], [7.496, 6.321, 22.936], [9.499, 2.119, 17.235], [1.099, 8.077, 23.356], [8.752, 2.825, 21.355], [4.908, 1.074, 21.836], [3.648, 6.31, 19.144], [2.122, 6.854, 18.006], [7.488, 2.704, 13.86], [10.158, 1.077, 21.839], [10.223, 2.791, 14.429], [3.647, 9.998, 19.125], [0.967, 0.87, 17.583], [6.349, 8.072, 23.362], [0.506, 8.053, 17.927], [8.463, 2.9, 15.619], [7.496, 9.826, 22.933], [9.09, 2.728, 19.161], [10.091, 9.858, 17.286], [7.119, 2.842, 18.744], [2.246, 6.324, 22.933], [6.024, 9.823, 21.547], [2.245, 2.825, 22.941], [8.784, 4.576, 23.31], [2.726, 4.488, 19.143], [1.092, 1.074, 23.365], [2.751, 4.114, 15.253], [1.43, 2.942, 17.699], [10.151, 8.054, 19.642], [-0.161, 4.146, 19.672], [8.783, 1.073, 23.311], [9.073, 5.05, 14.933], [4.841, 2.837, 17.227], [6.12, 4.501, 18.114], [6.341, 1.074, 23.362], [5.461, 9.131, 14.095], [3.534, 1.077, 23.31], [1.096, 4.578, 23.368], [10.161, 8.077, 21.834], [1.725, 2.944, 19.721], [3.162, 3.84, 17.153], [10.16, 4.574, 21.842], [2.444, 1.183, 19.15], [8.751, 6.327, 21.35], [8.788, 8.078, 23.303], [3.504, 6.322, 21.35], [2.245, 9.829, 22.931], [3.501, 2.829, 21.355], [4.908, 4.57, 21.841], [-0.09, 1.354, 19.652], [6.025, 6.32, 21.551], [7.97, 6.344, 16.181], [4.556, 8.117, 19.6], [2.364, 3.694, 12.543], [9.072, 4.002, 13.074], [7.492, 10.369, 18.294], [5.436, 4.246, 14.404], [9.048, 4.486, 9.978], [5.037, 0.912, 19.705], [4.417, 5.489, 17.347], [7.493, 0.492, 12.726], [3.366, 9.712, 15.383], [7.079, 4.27, 16.243], [4.642, 10.289, 17.402], [1.851, 1.094, 15.848], [6.348, 6.518, 14.689], [1.776, 2.462, 14.228], [3.004, 0.796, 13.334], [7.662, 8.165, 19.41], [7.333, 6.063, 18.086], [0.877, 5.955, 15.172]]}, "run_times": ["melt and quench of 2 cells with the learned potential PET-MAD, 64 runs (161 atoms): 3,834 to 8,552 s each on 4 vCPUs (AMD EPYC).", "r²SCAN relaxation, 128 runs (161 atoms): 103 to 1,333 s each on 16 vCPUs (AMD EPYC, Intel Xeon).", "HSE06 single point, 4 runs (161 atoms): 414 to 574 s each on 16 vCPUs (AMD EPYC)."]}